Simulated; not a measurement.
{"reaction": "GaHF2 → GaHF + F", "what": "Loss of F from difluorohydridogallium as a radical, in the gas", "about": "Each species is calculated as one uncharged molecule in vacuum, in its lowest form found, whatever its form in a real solid, liquid or vapour. Molecules are chosen to fill series, and some have never been made.", "series": ["Loss of F from MHF2 as a radical, in the gas", "Loss of X from GaHX2 as a radical, in the gas", "Loss of F from GaF2Z as a radical, in the gas", "Loss of F from GaFₙH₃₋ₙ as a radical, in the gas"], "method": {"program": "The DFT code, in Gaussian basis sets, with all electrons and scalar relativity (X2C).", "structures": "Shapes, conformers and spins were searched with the learned potential OrbMol-v2. The lowest few of each spin were then relaxed in PBE0-D3(BJ), which also gave the harmonic vibrations. That used x2c-TZVPPall on C and H, and the energies' basis on other atoms.", "energies": "Single points on those structures, each with a search for lower electronic states, in x2c-TZVPPall (quadruple zeta from K on) with added diffuse functions, and with no counterpoise correction. Open shells are unrestricted, and so is a singlet where that lowers it. Each species has the spin that is lowest in ωB97M-V, which is the main method. ωB97M(2) is a double hybrid.", "CCSD(T)": "On restricted Hartree–Fock orbitals, in x2c-TZVPPall, plus MP2's change on going to x2c-QZVPPall with added diffuse functions. Hf to Hg instead have cc-pwCVTZ-PP and cc-pwCVQZ-PP, with core potentials. The valence is correlated, with any shells just under it, and the rest is frozen. It isn't extrapolated to a complete basis.", "thermal_terms": "An ideal gas at 1 bar, of rigid rotors with PBE0-D3(BJ)'s unscaled harmonic vibrations. The entropy of modes under about 100 cm⁻¹ is damped by Grimme's formula. Only one conformer counts, so entropies and free energies of floppy molecules are rough. All the methods share these terms, and the spin–orbit shift.", "charges_and_bond_orders": "Intrinsic charges and spin populations come from the DFT code's own form of intrinsic atomic orbitals, and bond orders are Wiberg–Mayer indices in similar orbitals.", "spin_orbit_coupling": "Only degenerate radicals' first-order lowering is counted, from their PBE0 orbitals, or for a free atom from the DFT code's built-in PBE atom."}, "check_against_measurements": "This reaction counts as unchecked, as the check had too few cases like it. On 36 measured main-group bond enthalpies (nearly all to H, halogens or alkyls, and none of them to Ga or In), ωB97M-V is off by a mean of 10 kJ/mol (3.1%), and passes the marks that were set beforehand.", "check_of_the_search": "Of 139 random reactions that were searched again, with 2.5 times the effort and other random starts, 0 of 263 species and 2 of 32 saddles came out over 4 kJ/mol lower. The largest fall in a barrier was 41 kJ/mol (13%). The reaction enthalpies moved by a mean of 0.1 kJ/mol (0.04%). That leaves out 1 whose repeat hadn't ended.", "products_less_reactants": {"enthalpy_at_298_K_kJ_per_mol": {"ωB97M-V": 527.7, "PBE0-D3(BJ)": 515.4, "r²SCAN-D4": 523.8, "ωB97M(2)": 531.5, "CCSD(T)": 536.4}, "agreement": "The 5 values agree on its sign. They span 21 kJ/mol, or 4% of ωB97M-V's.", "its_parts_kJ_per_mol": {"ωB97M-V electronic energy": 536.6, "spin–orbit shift": -1.7, "PBE0-D3(BJ) zero-point energy": -11.5, "heating to 298 K": 4.3}, "PBE0-D3(BJ)_entropy_at_298_K_J_per_mol_K": 140, "ωB97M-V_Gibbs_energy_at_1_bar_kJ_per_mol": {"298 K": 486, "500 K": 457, "700 K": 429}, "D3(BJ)_dispersion's_part_of_PBE0's_value_kJ_per_mol": 1.0}, "the_broken_bond_in_PBE0-D3(BJ)": {"ligand": "F", "distances_Å": {"Ga–F": 1.732}, "bond_order": 0.72, "relaxed_force_constant_N_per_m": 433, "ligand's_intrinsic_charge_e": -0.56, "ligand's_Bader_charge_e": -0.72, "electronic_energy_to_part_the_unrelaxed_fragments_kJ_per_mol": 531, "their_relaxation_afterwards_kJ_per_mol": {"the rest": -8, "the ligand": 0}}, "ceilings_on_the_rate": {"method": "A rough ceiling, as no path was searched: the equilibrium constant, times the rate at which the two products would rejoin if every collision of hard spheres 5 Å across did so, and at most kT/h. A barrier to rejoining, a change of spin or the need to line up makes the real rate lower, perhaps by powers of ten. It's the forward rate alone, in the high-pressure limit, so a small molecule at a reactor's pressure can be far slower, and a surface far faster. The rates aren't checked against measurements, and an error of 10 kJ/mol changes one 8-fold at 300 °C. The methods share their entropies, whose error can be tenfold too, and isn't in the spread.", "200 °C": {"log10_of_the_rate_per_s": {"ωB97M-V": -40.9, "PBE0-D3(BJ)": -39.6, "r²SCAN-D4": -40.5, "ωB97M(2)": -41.4, "CCSD(T)": -41.9}, "spread_across_methods_in_powers_of_ten": 2.3, "in_ωB97M-V": {"set_by": "the products' parting", "ΔH_kJ_per_mol": 529, "log10_of_the_prefactor_of_exp(−ΔH/RT)_per_s": 17.4}}, "300 °C": {"log10_of_the_rate_per_s": {"ωB97M-V": -30.8, "PBE0-D3(BJ)": -29.7, "r²SCAN-D4": -30.4, "ωB97M(2)": -31.1, "CCSD(T)": -31.6}, "spread_across_methods_in_powers_of_ten": 1.9, "in_ωB97M-V": {"set_by": "the products' parting", "ΔH_kJ_per_mol": 529, "log10_of_the_prefactor_of_exp(−ΔH/RT)_per_s": 17.4}}, "400 °C": {"log10_of_the_rate_per_s": {"ωB97M-V": -23.7, "PBE0-D3(BJ)": -22.7, "r²SCAN-D4": -23.4, "ωB97M(2)": -24.0, "CCSD(T)": -24.3}, "spread_across_methods_in_powers_of_ten": 1.6, "in_ωB97M-V": {"set_by": "the products' parting", "ΔH_kJ_per_mol": 529, "log10_of_the_prefactor_of_exp(−ΔH/RT)_per_s": 17.4}}}, "species": [{"species": "GaHF2", "name": "difluorohydridogallium", "formula": "HF2Ga", "spin": "singlet", "starts_relaxed": {"by the learned potential": 16, "by DFT, until clearly higher": 3}, "in_PBE0-D3(BJ)": {"bonds_to_the_centre": [{"ligand": "H", "count": 1, "distances_Å": {"Ga–H": 1.519}, "bond_order": 0.91, "relaxed_force_constant_N_per_m": 262, "ligand's_intrinsic_charge_e": -0.15}, {"ligand": "F", "count": 2, "distances_Å": {"Ga–F": 1.732}, "bond_order": 0.72, "relaxed_force_constant_N_per_m": 433, "ligand's_intrinsic_charge_e": -0.56}], "angles_degrees": {"F–Ga–F": [111], "F–Ga–H": [124]}, "centre's_charge_e": {"intrinsic": 1.27, "Bader": 1.73}, "dipole_moment_D": 2.66, "highest_filled_level_eV": -10.45, "orbital_gap_eV": 9.02, "zero_point_energy_kJ_per_mol": 28.6, "entropy_at_298_K_J_per_mol_K": 278, "strongest_harmonic_infrared_bands_[cm⁻¹,km/mol]": [[478, 67], [567, 99], [696, 54], [716, 81], [2120, 36]], "atoms_Å": "Ga 0.000 0.000 0.000; H 0.403 -0.926 -1.135; F -0.054 1.727 -0.121; F -0.463 -0.537 1.580"}}, {"species": "GaHF", "name": "fluorohydridogallium", "formula": "HFGa", "spin": "doublet", "⟨S²⟩_in_ωB97M-V": 0.755, "starts_relaxed": {"by the learned potential": 8, "by DFT, until clearly higher": 3}, "in_PBE0-D3(BJ)": {"bonds_to_the_centre": [{"ligand": "H", "count": 1, "distances_Å": {"Ga–H": 1.599}, "bond_order": 0.9, "relaxed_force_constant_N_per_m": 168, "ligand's_intrinsic_charge_e": -0.13}, {"ligand": "F", "count": 1, "distances_Å": {"Ga–F": 1.761}, "bond_order": 0.74, "relaxed_force_constant_N_per_m": 368, "ligand's_intrinsic_charge_e": -0.57}], "angles_degrees": {"F–Ga–H": [114]}, "centre's_charge_e": {"intrinsic": 0.7, "Bader": 1.04}, "centre's_intrinsic_spin_population": 0.73, "dipole_moment_D": 2.28, "highest_filled_level_eV": -6.53, "orbital_gap_eV": 3.36, "zero_point_energy_kJ_per_mol": 17.1, "entropy_at_298_K_J_per_mol_K": 259, "strongest_harmonic_infrared_bands_[cm⁻¹,km/mol]": [[519, 46], [647, 98], [1696, 120]], "atoms_Å": "Ga 0.000 0.000 0.000; H -0.310 0.871 1.305; F 1.715 -0.207 -0.341"}}, {"species": "F", "name": "fluorine atom", "formula": "F", "smiles": "[F]", "spin": "doublet", "⟨S²⟩_in_ωB97M-V": 0.752}], "run_times": ["search over shapes, conformers and spins, with the learned potential OrbMol-v2, 2 runs (3 to 4 atoms): 12 to 13 s each on 4 vCPUs (AMD EPYC, Intel Xeon).", "PBE0-D3(BJ) relaxations and vibrations, in the DFT code, 3 runs (1 to 4 atoms): 4 to 76 s each on 4 vCPUs (AMD EPYC).", "single points in four functionals, with PBE0's charges and bond orders, in the DFT code, 3 runs (1 to 4 atoms): 3 to 28 s each on 4 vCPUs (AMD EPYC).", "CCSD(T) in a triple-zeta basis, and MP2 in a quadruple-zeta one, in the DFT code, 3 runs (1 to 4 atoms): 4 to 12 s each on 4 vCPUs (AMD EPYC).", "PBE0-D3(BJ) single points of the two unrelaxed fragments, in the DFT code (3 atoms): 6 s on 4 vCPUs (AMD EPYC)."]}